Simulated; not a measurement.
{"formula": "BiO2", "space_group": "Pnna", "property": "large polarons", "method": {"name": "r²SCAN, by Fröhlich's model and Feynman's solution of it, from the band masses, the Born charges and the vibrations at Γ", "program": "dft", "known_error": "In our tests on six simple semiconductors and halides, the electrons' coupling lay within 20% of the value that follows from measurements in five (listed by Devreese, arXiv:cond-mat/0004497) and was half of it in CuCl (whose measured phonon we took from memory), and holes, edges of d or f bands and compounds of Pb, Bi or Po weren't tested."}, "notes": ["Spin–orbit coupling is left out. Where an edge is made of the levels of Bi, other than s levels, it can change that carrier's mass severalfold, and the other values change with the mass.", "Masses are in electron masses, at the polar phonons' energy from each band edge, and α is the Fröhlich coupling. The model leaves out short-range forces, which can trap a carrier whatever its α.", "Here k is in the reciprocal vectors of the cell that is given.", "The remaining notes are on the crystal's structure and ground state.", "The gap in r²SCAN is typically 20 to 30% too narrow, by our tests."], "caution": "Some of these results are doubtful; see the notes after them.", "structure": {"cell": {"a": 5.805, "b": 12.079, "c": 5.096}, "sites": [["Bi", "4c", 0.25, 0, 0.2237], ["Bi", "4d", 0.6313, 0.25, 0.25], ["O", "8e", 0.0761, 0.0951, 0.9255], ["O", "8e", 0.1283, 0.6792, 0.0047]], "relaxed_in": "r²SCAN", "starting_structure": "a guess, made by putting other elements into another crystal's structure, and relaxing or resizing it with learned potentials"}, "values": {"electron_frohlich_coupling": null, "electron_polaron_binding_meV": null, "electron_polaron_mass_m_e": null, "hole_frohlich_coupling": null, "hole_polaron_binding_meV": null, "hole_polaron_mass_m_e": null, "mean_longitudinal_polar_phonon_meV": null}, "ground_state": {"method": "r²SCAN", "program": "dft", "energy_above_hull_meV_per_atom": 1, "magnetic_order": "none"}, "notes_on_the_results": {"notes": ["A vibration at Γ is too near zero to tell whether the crystal would distort. It lies at 19i cm⁻¹, and its kinetic energy is 53% O and 47% Bi.", "ε∞ is 6.25. What follows is for the undistorted crystal, and leaves out any vibration that stays imaginary with the long wave's own field. By the others, 1/ε∞ − 1/ε₀, as a mean over directions, is 0.112. The longitudinal polar modes that screen most lie between 26 and 80 meV. One mean stands for them only roughly. Of all this, only ε∞ counts as a value.", "Electrons, at Γ: the conductivity mass is 1.2, and α uses ⟨√m⟩² = 1.4. Summed over the polar modes, α is 2.17, and with a mean phonon of 53 meV the length √(ħ/2mω) is 7.1 Å. The polaron is bound by 119 meV, and its mass is 2.0. With the band's anisotropy, the coupling is taken to add to the polaron's mass as α = 2.81 would in a round band. By direction and band, the masses run from about 0.52 to 3.2 or more, so one mass stands for them only roughly. None of these numbers for the electrons counts as a value, since the crystal may distort.", "Holes, at the zone-boundary point k = (0, 0.5, 0.5): the conductivity mass is 4.1, and α uses ⟨√m⟩² = 6.1, over 2 bands. Summed over the polar modes, α is 4.51, and with a mean phonon of 54 meV the length √(ħ/2mω) is 3.4 Å. The polaron is bound by 258 meV, and its mass is 57. With the band's anisotropy, the coupling is taken to add to the polaron's mass as α = 6.97 would in a round band. The bands' mixing, which is left out, would make the polaron heavier. By direction and band, the masses run from about 1.6 to 60 or more, so one mass stands for them only roughly. The polaron's mass is unsure, since at so strong a coupling it rises steeply with any error in α, and the carrier may trap itself. None of these numbers for the holes counts as a value, since the crystal may distort, and since in r²SCAN another valley at a point near k = (0.23, 0, 0), or a flat stretch of the band, lies within 0.05 eV of their edge, and the model leaves that out."]}, "run_times": {"this_property": ["r²SCAN DFPT Γ-point phonons, permittivity and Born charges with their ground state (24 atoms, 48 k-points, further k-points of its own for the field's response): 78 s on 16 vCPUs (AMD EPYC).", "r²SCAN DFPT Γ-point phonons with their ground state (24 atoms, 168 k-points): 2.4 min on 16 vCPUs (AMD EPYC).", "r²SCAN single point with band energies, 2 runs (24 atoms, 24 k-points, bands at 56 k-points): 13 to 15 s each on 16 vCPUs (AMD EPYC).", "r²SCAN single point with band energies, 2 runs (24 atoms, 24 k-points): 20 s (bands at 13 k-points) and 22 s (bands at 18 k-points) on 4 vCPUs (AMD EPYC).", "Together these used 69 vCPU-minutes."]}}